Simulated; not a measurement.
{"material": "amorphous Sb₅₅In₁₃Se₃₂", "family": "infrared chalcogenide glasses", "design": {"base": "Sb", "second": "Se", "second_percent": 32, "third": "In", "third_percent": 13, "fourth": null, "fourth_percent": 0}, "nominal_atomic_percent": {"In": 13.0, "Sb": 55.0, "Se": 32.0}, "method": "One cell of this glass, which learned potentials quenched from the melt and DFT then relaxed. One cell's values scatter about the glass's. The melts were cooled under a load, which was chosen to bring six trial glasses near their measured densities. So fast a quench leaves more disorder than a real glass has, and the composition may really crystallise or unmix. VASP then calculated the cells in r²SCAN+rVV10 at one k-point, without spin. A cell counts as relaxed if no force is over 0.15 eV/Å. A learned potential proposes how the ions follow a strain or a field, and directions in which it slides are pinned. That can leave one cell's modulus a fifth too high. The moduli are Voigt's averages, an upper bound. Neighbours are counted within 0.4 Å of the sum of their covalent radii but not across four-membered rings, and their means are over the atoms. The mean bond length averages each kind of bond's median. The formation energy is from the elements' crystals and molecules, whose runs had their own cutoff and k-meshes, with no correction. The electrons' responses are plain r²SCAN's. The spectrum is of independent electrons on a finer mesh, with the empty bands raised by HSE06's shift. Tauc's line is fitted where α is 100,000 to 400,000 per cm. The index is at 1550 nm, from that spectrum alone. The index leaves out the defects' absorption, below the Tauc gap or under 0.25 eV in r²SCAN. A nearly gapless cell's index can be a fifth from the others'.", "check_against_measurements": {"summary": "Against measurements on chalcogenide films and glasses, this method's mean error, and its root-mean-square error in a change, were: density 3% low and 4% (32 cases, and 1 with no value); Young's modulus 14% low and 20% (32 cases); index 7% high and 11% (18 cases); dielectric constant κ 4% high and 24% (8 cases, and 2 with no value); Tauc gap 22% low and 29% (27 cases). Over amorphous materials of all sorts, they were 1% high and 2% for 50 bond lengths, and 1% high and 13% for 53 coordination numbers. Between like materials the Tauc gap did no better than predicting no change. There were too few cases to judge dielectric constant κ. No formation energy or thermal conductivity was compared.", "properties": {"density": {"bar": "met", "least_change_taken_as_resolved": "10%"}, "Young's modulus": {"bar": "missed, with an error in a change of 20%, against a bar of 13% and 44% for predicting no change", "least_change_taken_as_resolved": "22%"}, "refractive index": {"bar": "missed, with an error in a change of 11%, against a bar of 3.5% and 22% for predicting no change", "least_change_taken_as_resolved": "13%"}, "mean bond length": {"bar": "missed, with an error in a change of 2.7% among films, against a bar of 2% and 22% for predicting no change", "least_change_taken_as_resolved": "4%"}, "mean coordination number": {"bar": "missed, with an error in a change of 13% (15% among films), against a bar of 10% and 69% for predicting no change", "least_change_taken_as_resolved": "17%"}}, "failed": {"Tauc gap, between like materials": "an error in a change of 29%, against a bar of 9% and 24% for predicting no change"}}, "atoms_in_the_cell": {"In": 13, "Sb": 55, "Se": 32}, "density_g_per_cm3": 5.858, "youngs_modulus_gpa": 32.427, "mean_coordination": 3.2, "mean_bond_length_angstrom": 2.808, "formation_energy_ev_per_atom": -0.129, "bulk_modulus_gpa": 23.501, "shear_modulus_gpa": 12.766, "failures": [], "structure_from_the_learned_potential": {"cubic_cell_side_angstrom": 14.28, "positions_angstrom": {"In": [[4.154, 6.945, 3.059], [10.467, 9.76, 9.023], [12.355, 7.597, 11.584], [2.51, 5.627, 11.665], [3.733, 12.653, 11.969], [8.399, 12.614, 7.342], [5.337, 1.743, 1.909], [13.986, 7.983, 8.074], [6.201, 10.167, 5.288], [8.924, 4.956, 11.414], [8.872, 6.85, 0.423], [2.331, 3.696, 0.686], [8.966, 0.983, 4.054]], "Sb": [[5.319, 14.204, 5.077], [0.907, 2.325, 8.826], [10.76, 6.672, 6.265], [1.489, 7.444, 1.092], [8.715, 7.673, 4.521], [2.756, 11.346, 3.645], [8.717, 9.691, 11.51], [12.535, 1.224, 13.892], [8.098, 12.538, 11.44], [6.167, 6.115, 7.161], [6.963, 8.195, 9.264], [13.656, 12.325, 7.432], [6.921, 8.372, 13.423], [11.292, 13.485, 3.247], [12.161, 11.723, 12.428], [1.481, 8.901, 4.48], [10.908, 9.291, 13.455], [2.035, 1.801, 11.412], [6.178, 12.273, 9.248], [4.358, 2.216, 6.557], [14.097, 12.758, 3.01], [4.858, 0.374, 10.177], [6.527, 9.006, 2.605], [6.193, 12.45, 1.495], [13.2, 10.064, 3.928], [11.361, 4.47, 2.881], [7.273, 5.164, 4.371], [10.352, 1.132, 10.987], [1.429, 9.822, 11.264], [4.243, 10.315, 1.38], [11.468, 4.764, 8.825], [3.551, 5.009, 8.051], [11.39, 1.559, 7.144], [13.859, 2.111, 5.771], [4.086, 11.864, 6.211], [11.216, 13.16, 6.121], [9.984, 10.919, 3.47], [13.298, 8.971, 1.299], [2.321, 5.651, 5.497], [2.848, 0.326, 8.056], [1.964, 13.218, 14.203], [0.871, 13.805, 5.494], [9.633, 3.654, 5.044], [0.306, 10.89, 13.782], [0.422, 1.157, 1.549], [2.396, 2.906, 4.58], [7.854, 1.742, 9.474], [4.535, 9.824, 9.348], [12.823, 6.549, 4.278], [8.383, 10.649, 1.064], [13.076, 0.339, 9.16], [7.857, 12.552, 4.513], [9.44, 3.155, 0.526], [0.091, 14.07, 12.09], [5.557, 4.003, 12.994]], "Se": [[13.108, 9.749, 10.068], [6.113, 13.227, 13.265], [3.736, 14.278, 3.009], [3.892, 5.818, 13.984], [10.214, 6.906, 9.891], [4.376, 3.763, 10.707], [12.815, 2.158, 3.343], [8.314, 2.418, 12.474], [10.616, 5.35, 13.431], [7.808, 1.042, 1.629], [0.611, 7.256, 12.875], [11.831, 3.254, 10.939], [2.806, 7.106, 9.51], [10.375, 7.293, 2.507], [13.696, 5.958, 9.824], [4.004, 1.827, 13.944], [11.229, 13.27, 0.089], [4.193, 9.956, 11.975], [1.688, 12.182, 10.15], [0.822, 3.741, 12.63], [6.63, 6.311, 11.7], [11.8, 9.032, 6.806], [4.263, 3.906, 2.93], [0.614, 5.211, 2.026], [8.492, 4.177, 8.877], [7.514, 4.73, 1.392], [14.141, 5.592, 6.379], [10.178, 12.417, 9.326], [4.844, 7.904, 5.829], [8.091, 9.604, 7.306], [1.6, 9.42, 7.007], [7.867, 0.975, 7.026]]}}, "structure_relaxed_by_dft": {"cubic_cell_side_angstrom": 14.482, "positions_angstrom": {"In": [[3.957, 7.067, 2.95], [10.58, 9.708, 9.079], [12.355, 7.688, 11.765], [2.506, 5.82, 11.896], [3.682, 12.784, 12.022], [8.438, 12.866, 7.347], [5.259, 1.769, 1.956], [14.104, 7.986, 8.253], [6.296, 10.129, 5.378], [8.888, 4.994, 11.667], [9.44, 7.225, 0.202], [2.185, 3.829, 0.764], [8.978, 0.953, 4.137]], "Sb": [[5.375, 14.326, 5.214], [1.25, 2.692, 8.898], [10.711, 6.584, 6.393], [1.257, 7.756, 0.991], [9.203, 7.792, 4.257], [2.808, 11.388, 3.774], [8.787, 9.712, 11.599], [13.024, 1.471, 14.208], [8.23, 12.533, 11.579], [6.141, 6.23, 7.171], [6.838, 8.25, 9.206], [13.616, 12.48, 7.641], [7.114, 8.419, 13.601], [11.433, 13.686, 3.424], [12.489, 12.185, 12.578], [1.405, 8.978, 4.576], [11.034, 9.667, 13.477], [2.18, 2.012, 11.561], [6.301, 12.409, 9.381], [4.514, 2.286, 6.598], [14.238, 12.98, 3.148], [4.982, 0.335, 10.338], [6.629, 9.008, 2.679], [6.249, 12.634, 1.481], [13.404, 10.331, 4.011], [11.845, 4.386, 2.864], [7.688, 5.272, 4.078], [10.922, 0.765, 10.838], [1.363, 9.957, 11.357], [4.344, 10.412, 1.543], [11.558, 4.786, 9.05], [3.558, 5.056, 8.277], [11.774, 1.787, 7.126], [14.405, 2.007, 5.982], [4.159, 11.847, 6.277], [11.309, 13.544, 6.324], [10.094, 11.082, 3.657], [13.324, 9.37, 1.289], [2.288, 5.725, 5.745], [2.972, 0.484, 8.211], [2.045, 13.409, 14.317], [0.883, 13.765, 5.736], [9.899, 3.65, 4.879], [0.348, 11.11, 13.906], [0.641, 1.425, 1.747], [2.513, 3.031, 4.651], [8.279, 1.565, 9.733], [4.495, 10.068, 9.284], [12.998, 6.437, 4.59], [8.475, 10.766, 1.252], [13.334, 0.511, 9.165], [7.873, 12.687, 4.519], [9.325, 3.221, 0.588], [0.205, 14.478, 12.362], [5.525, 4.111, 13.445]], "Se": [[13.201, 9.77, 10.149], [6.183, 13.023, 13.366], [3.779, 0.001, 3.194], [3.744, 6.018, 14.253], [10.226, 6.958, 10.044], [4.501, 3.91, 11.059], [13.208, 2.112, 3.514], [8.155, 2.639, 12.833], [10.829, 5.404, 13.417], [7.814, 1.2, 1.66], [0.388, 7.338, 13.053], [11.986, 3.144, 11.074], [2.658, 7.168, 9.635], [10.957, 7.34, 2.375], [13.741, 5.989, 10.046], [4.048, 1.852, 14.137], [11.702, 13.649, 0.153], [4.151, 10.031, 11.924], [1.718, 12.211, 10.102], [0.86, 3.889, 12.778], [6.633, 6.386, 11.995], [11.908, 8.91, 6.877], [4.355, 4.062, 2.926], [0.588, 5.569, 2.164], [8.561, 4.055, 9.198], [7.724, 5.2, 1.355], [14.315, 5.461, 6.667], [10.172, 12.374, 9.36], [4.772, 7.887, 5.759], [8.16, 9.517, 7.322], [1.424, 9.528, 7.108], [7.984, 1.05, 7.222]]}}, "run_times": ["melt and quench on a learned NEP in LAMMPS, and an anneal on PET-MAD-S 1.6, 6 runs (100 atoms): 1,176 to 1,352 s each on 4 vCPUs (AMD EPYC).", "r²SCAN+rVV10 relaxation in VASP, 5 runs (100 atoms): 548 to 915 s each on 16 vCPUs (AMD EPYC, Intel Xeon).", "a step, with no result, 3 runs: 96 to 7,172 s each on 16 vCPUs (AMD EPYC).", "r²SCAN+rVV10 elastic constants in VASP, 5 runs (100 atoms): 762 to 1,218 s each on 16 vCPUs (AMD EPYC, Intel Xeon).", "HSE06 levels in VASP, 3 runs (100 atoms): 154 to 228 s each on 16 vCPUs (AMD EPYC, Intel Xeon).", "r²SCAN optical spectrum in VASP, 3 runs (100 atoms): 387 to 621 s each on 16 vCPUs (AMD EPYC)."]}